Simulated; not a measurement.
{"property": "adsorption energy", "adsorbate": "ZrCl4", "adsorbate_name": "zirconium tetrachloride", "adsorbate_formula": "Cl4Zr", "surface": "Cu(100), with half a layer of Cl in fourfold hollows (c(2×2))", "series": ["Adsorption of the compounds MCl4 on Cu(100), with half a layer of Cl in fourfold hollows (c(2×2)), changing the central atom M"], "definition": "The energy of the slab with one adsorbate, less those of the relaxed clean slab and the free adsorbate, so that a negative one means binding. It has no zero-point, thermal or spin–orbit term.", "method": "Plane-wave PAW DFT, with a dipole correction and Gaussian smearing of 0.2 eV, extrapolated to none. r²SCAN+rVV10 relaxed the slabs at a cutoff of 570 eV with a shifted 2×2 mesh, and their energies are single points with a shifted 4×4 mesh. rev-vdW-DF2 and vdW-DF2 each relaxed the lowest structure and its references again, with no search of its own (so a looser form may be lower in it) and with the slab scaled to its own lattice, at 510 eV (570 for vdW-DF2). The free adsorbate is in a box, at Γ with 0.01 eV of smearing. The DFT code's cutoffs are the middle of a smooth edge, and its single points have its search for lower electronic states. The slab's runs have no spin.", "slab": "The slab was cut from the bulk crystal, with 4 atomic layers. The lowest 2 are held at the bulk's places. Its cell has 64 Cu and 8 Cl, and one adsorbate on one side, which is 0.99 per nm².", "search": "The learned potential PET-MAD with D3 and another learned potential proposed poses from 208 starts and 48 further moves. DFT took a few steps in 9 trials, and went on to relax 5. The search was for the whole molecule, and didn't look for its reactions, whose products may lie much lower. Starts were put in contact, so a barrier may lie between the gas and a structure here.", "known_errors": "This sort of face wasn't checked against measurements. On others r²SCAN+rVV10 mostly bound small adsorbates too strongly, with mean errors of 23% for atoms, radicals and CO on bare metals, 31% for other molecules there and 41% on bare conducting compounds. Against the RPA on its own structures, on Cu, Ru, Mo and TiN, r²SCAN+rVV10 bound molecules more strongly by 0.42 eV on average (44%, in 38 cases), and atoms and radicals by 0.45 eV (12%, in 17). rev-vdW-DF2 did so by 21% and 13%. In 70 random cases, two searches that were at least as thorough as this one differed by over 0.05 eV in five (by up to 1.2 eV, or about 50%), and in a sixth only one of them found a minimum with the molecule whole. So a lower structure is missed in a few per cent or more. In 25 cases, 1.3 to 2 times the area moved the energy by 0.02 eV on average (1%), and 0.19 at most. On ten metallic faces two more held layers moved CO's and O's energies by 0.06 eV on average (2%), and by 0.13 at most.", "adsorption_energy_eV": {"r²SCAN+rVV10": -0.46, "rev-vdW-DF2": -0.39, "vdW-DF2": -0.44}, "agreement": "The 3 functionals agree on the sign. They span 0.07 eV, or 15% of r²SCAN+rVV10's value.", "in_r²SCAN+rVV10": {"geometry": {"about": "A bond here is a distance within 0.4 Å of the sum of two covalent radii, or 0.3 Å with H, and a partial one within about 0.7 Å.", "binding": "Its Zr is near enough to the surface's Cl for a long or partial bond.", "bonds_to_the_surface": {"adsorbate Zr (which had bonds to 4 Cl) to surface Cl (which had bonds to 4 Cu)": {"ang": [3.44]}}, "height_of_its_lowest_Cl_over_the_outermost_Cl_ang": 2.63, "its_most_changed_bonds_free_and_adsorbed_ang": {"Zr–Cl": [[2.323, 2.332], [2.323, 2.331], [2.324, 2.332], [2.323, 2.318]]}, "largest_move_in_the_slab_but_for_H_ang": {"Cl": 0.04}, "shortest_distance_to_its_periodic_images_ang": 6.43}, "parts_of_the_energy_eV": {"straining_the_slab": 0.0, "straining_the_adsorbate": 0.03, "between_its_periodic_images_without_the_slab": -0.01, "joining_the_two_in_those_shapes": -0.48}, "rVV10's_term_within_the_whole_eV": -0.36, "bader_charges_e": {"net_on_the_adsorbate's_atoms": 0.0, "at_its_closest_bonds_before_and_after": {"adsorbate Zr (which had bonds to 4 Cl)": [2.35, 2.35], "surface Cl (which had bonds to 4 Cu)": [-0.54, -0.57]}}, "dipole_of_the_free_adsorbate_debye": 0.01, "work_function_clean_and_covered_eV": [5.36, 5.59], "vibrations": {"about": "Harmonic and unscaled. The slab is fixed. Modes against the surface are rough, and those under 100 cm⁻¹ aren't listed.", "free_per_cm": [425, 423, 422, 373, 105, 104, 104], "adsorbed_per_cm": [419, 415, 414, 369, 115, 114, 106], "change_of_zero_point_energy_on_adsorption_eV": 0.01}, "other_relaxed_structures": [{"binding": "Its Zr is bonded to 2 Cl of the surface; 1 of its Cl is bonded to 2 Cu of the surface. Within the slab 3 Cu–Cl bonds opened and 2 Cu–Cl bonds formed.", "closest_bonds": ["adsorbate Zr (which had bonds to 4 Cl) to surface Cl (which had bonds to 4 Cu), 2.65 Å", "adsorbate Zr (which had bonds to 4 Cl) to surface Cl (which had bonds to 4 Cu), 2.71 Å"], "energy_from_the_same_zero_eV": 0.41}, {"binding": "It is split into Cl4Zr (with Cl from the slab, with no bond to the surface) and Cl (bonded to the surface's Cu). Within the adsorbate 1 Zr–Cl bond opened. Within the slab 4 Cu–Cl bonds opened.", "energy_from_the_same_zero_eV": -0.46}], "structure": {"about": "In Å, from the slab's nearest atom, with z along the outward normal.", "cell_ang": [[10.07, 0.0, 0.0], [0.0, 10.07, 0.0], [0.0, 0.0, 28.0]], "adsorbate": ["Zr -0.44 0.44 3.38", "Cl -2.55 -0.18 2.60", "Cl 0.18 2.54 2.60", "Cl -0.69 0.68 5.68", "Cl 1.19 -1.20 3.10"], "nearest_atoms_of_the_slab": ["Cl 0.00 0.00 0.00", "Cl -2.50 -2.55 -0.04", "Cl 2.55 2.50 -0.04", "Cl -5.02 -0.02 -0.03", "Cl 0.02 5.02 -0.03", "Cl 2.53 -2.53 -0.04", "Cl -2.51 2.51 -0.03", "Cu -3.76 -1.27 -1.68", "Cu 1.27 3.76 -1.68", "Cu 1.28 1.25 -1.68"]}}, "as_the_other_functionals_relaxed_it": {"rev-vdW-DF2": {"lattice_longer_by_percent": 1.3, "binding": "No atom of it is within bonding distance of the surface, and it has no ordinary hydrogen bond.", "distance_from_its_Zr_to_Cl_ang": 3.57}, "vdW-DF2": {"lattice_longer_by_percent": 5.4, "binding": "No atom of it is within bonding distance of the surface, and it has no ordinary hydrogen bond.", "distance_from_its_Zr_to_Cl_ang": 3.65}}, "orbital_levels_from_the_vacuum_eV": {"about": "An empty level within 1.2 eV of the vacuum is left out.", "r²SCAN+rVV10": {"free_adsorbate": {"highest_filled": -8.67, "lowest_empty": -3.37}}}, "runs_below": "They are those on the slab with its adsorbate, and any that ran out of memory. The references' had like inputs, and are left out with their warnings. The first steps were stopped after six on purpose, which the DFT code can call a failure.", "run_times": ["relaxations with a learned potential, and not DFT (77 atoms): 26 s on one shared H100.", "search for poses with the learned potential PET-MAD-S 1.6.0 and D3 (77 atoms): 845 s on 16 vCPUs (AMD EPYC).", "r²SCAN+rVV10 first steps from several poses in the DFT code, 3 runs (77 atoms): 272 to 1,534 s each on 8 vCPUs (AMD EPYC, Intel Xeon).", "r²SCAN+rVV10 relaxation, 4 runs (77 atoms): 90 to 385 s each on 8 vCPUs (AMD EPYC, Intel Xeon).", "r²SCAN+rVV10 forces at displaced structures, for vibrations, in the DFT code (77 atoms): 2,150 s on 8 vCPUs (AMD EPYC).", "r²SCAN+rVV10 single point, 3 runs (77 atoms): 239 to 1,355 s each on 16 vCPUs (AMD EPYC, Intel Xeon).", "rev-vdW-DF2 relaxation (77 atoms): 415 s on 8 vCPUs (Intel Xeon).", "rev-vdW-DF2 single point (77 atoms): 160 s on 16 vCPUs (Intel Xeon).", "vdW-DF2 relaxation (77 atoms): 448 s on 8 vCPUs (AMD EPYC).", "vdW-DF2 single point (77 atoms): 203 s on 16 vCPUs (Intel Xeon)."]}